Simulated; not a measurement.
{"formula": "Pd13S2", "space_group": "P-1", "property": "Bader charges", "method": {"name": "r²SCAN, with Bader's analysis of the density", "program": "our DFT code", "known_error": "In our tests on over 100 crystals, our DFT code's and VASP's mean charges of an element differed by 0.01 e in the median, and by about 0.3 e at most, in perchlorates, where our DFT code's match a calculation with all the electrons."}, "notes": ["Sites are numbered by element in the order of the structure's list, and are given only where an element's atoms differ by 0.05 e or more.", "A Bader charge is not an oxidation state: in a salt it's usually smaller, and in an alloy it also counts how the atoms share the space.", "Our own script averages the atoms' charges, and gives any maximum of the density on a bond between two like atoms of a non-metal or metalloid to those atoms.", "Electrons between the atoms, as in an electride, count as an atom's unless the density has a maximum there."], "structure": {"cell": {"a": 4.964, "b": 6.594, "c": 7.755, "alpha": 66.51, "beta": 88.28, "gamma": 82.43}, "sites": [["Pd", "1a", 0, 0, 0], ["Pd", "2i", 0.0502, 0.5313, 0.3031], ["Pd", "2i", 0.2086, 0.0536, 0.6086], ["Pd", "2i", 0.2362, 0.6089, 0.9307], ["Pd", "2i", 0.289, 0.1876, 0.2134], ["Pd", "2i", 0.4142, 0.6609, 0.5738], ["Pd", "2i", 0.4549, 0.2328, 0.8596], ["S", "2i", 0.1946, 0.8386, 0.3024]], "relaxed_in": "r²SCAN", "starting_structure": "a calculated one from the Alexandria database"}, "values": {"mean_charges_e": {"Pd": 0.02, "S": -0.16}, "charges_of_unlike_sites_e": {"Pd1": 0.1, "Pd2": 0.04, "Pd3": 0.08, "Pd4": -0.08, "Pd5": 0.02, "Pd6": 0.02, "Pd7": 0.04}, "mean_basin_volumes_Å3": {"Pd": 15.9, "S": 11.8}}, "ground_state": {"method": "r²SCAN", "program": "our DFT code", "energy_above_hull_meV_per_atom": 41, "magnetic_order": "none"}, "run_times": {"this_property": ["Our DFT code, r²SCAN single point with Bader charges (15 atoms, 420 k-points): 54 s on 16 vCPUs (AMD EPYC)."]}}